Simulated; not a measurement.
{"formula": "Ba2Pd2As", "space_group": "C2/m", "property": "orbital make-up of the electronic states", "method": {"name": "r²SCAN+rVV10, with Löwdin's projections of the states", "program": "our DFT code", "known_error": "In our tests on 61 crystals, our DFT code and VASP agreed within 0.05 eV on a centre and 1 point on a share nine times in ten, but another choice of orbitals often changes a share by 10 to 60% of itself, and typically moves a centre by 0.1 eV, or by 0.3 for an early metal's d and 0.7 for a metal's p."}, "notes": ["Our DFT code projects the states on free atoms' orbitals, made orthogonal by Löwdin's method, and our own script averages over energy, so counts and shares are approximate.", "A shell's centre is the mean energy of the middle 80% of its filled states, over all its element's atoms, and its marks are the means around their 10% and 90% points. Its count includes its share of the bonds, so a formally empty shell has one too.", "Energies are from the Fermi level, and states are counted down to −12 eV, or −17 for Ba 5p, As 4s and As 4p. A shell may have gaps between its marks, so its centre is a mean and needn't be a level. Weight in a distant band can pull a mark far out, and the centre too.", "Densities of states are of both spins, and are converged to about 5%, except beside narrow peaks and in dips. Those at the Fermi level are averaged over about 0.1 eV, so beside a steep edge they take in its tail.", "The rest of the states lies in shells that aren't named, such as most elements' outer s, or in no orbital, as between the atoms. Most metals' empty p shells aren't projected on, so their neighbours' counts and shares take in part of that weight.", "The empty d shell of Ba is projected on for the shares, and not for the counts.", "The d shell of Ba is wide enough to take in part of the neighbours' states, so its weight at the Fermi level can be too high.", "These states are calculated without spin–orbit coupling, which would split Ba 5p."], "structure": {"cell": {"a": 11.519, "b": 4.547, "c": 11.794, "beta": 113.77}, "sites": [["Ba", "4i", 0.1014, 0, 0.3926], ["Ba", "4i", 0.2953, 0, 0.865], ["Pd", "4i", 0.0337, 0, 0.9017], ["Pd", "4i", 0.4114, 0, 0.3802], ["As", "4i", 0.4377, 0, 0.1751]], "relaxed_in": "r²SCAN+rVV10", "starting_structure": "a calculated one from the Alexandria database"}, "values": {"filled_shells": {"Ba 5p": {"electrons_per_atom": 6.0, "centre_eV": -13.75, "lower_mark_eV": -14.2, "upper_mark_eV": -13.1}, "Pd 4d": {"electrons_per_atom": 9.5, "centre_eV": -2.72, "lower_mark_eV": -3.9, "upper_mark_eV": -1.6}, "As 4s": {"electrons_per_atom": 1.7, "centre_eV": -10.72, "lower_mark_eV": -12.0, "upper_mark_eV": -6.7}, "As 4p": {"electrons_per_atom": 4.3, "centre_eV": -2.71, "lower_mark_eV": -4.5, "upper_mark_eV": -0.5}}, "states_at_the_fermi_level_per_eV_per_atom": 0.44, "mean_states_per_eV_per_atom_in_ranges_from_the_fermi_level": {"−1.5 to 0 eV": 0.54, "−0.3 to 0 eV": 0.34, "0 to 0.3 eV": 0.51, "0 to 1.5 eV": 0.55}, "shares_at_the_fermi_level_percent": {"Ba 5d": 37, "Pd 4d": 19, "As 4p": 17, "As 4s": 1, "the rest": 25}, "states_at_the_fermi_level_per_eV_per_atom_of_its_element": {"Ba 5d": 0.41, "Pd 4d": 0.21, "As 4s": 0.03, "As 4p": 0.38}}, "ground_state": {"method": "r²SCAN+rVV10", "program": "our DFT code", "energy_above_hull_meV_per_atom": 144, "magnetic_order": "none"}, "notes_on_the_results": {"notes": ["Within 1.5 eV of the Fermi level the density of states, per eV and atom and averaged over about 0.1 eV, is highest (0.79) at +0.90 eV. Within 1.5 eV of the Fermi level it is lowest (0.31) at +0.55 eV."]}, "run_times": {"this_property": ["Our DFT code, r²SCAN+rVV10 single point with density of states, 2 runs (10 atoms, 9×9×9 k-mesh, 16×16×16 k-mesh for the density of states): 1.8 to 2.0 min each on 16 vCPUs (AMD EPYC).", "Of these, the runs added for the analysis of the shells (methods run: r²SCAN+rVV10) used 32 vCPU-minutes.", "Of these, the runs added for the analysis of the Fermi level (methods run: r²SCAN+rVV10) used 29 vCPU-minutes.", "A calculation may also rest on runs that weren't added for it."]}}